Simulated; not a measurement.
{"property": "XPS core-level shifts at a defect", "host": "hafnon, HfSiO₄", "formula": "HfSiO4", "space_group": "I4_1/amd", "defect": "Ge on a site of Hf", "symbol": "Ge_Hf(-2)", "charge": -2, "series": ["Core-level shifts of Ge in hafnon, HfSiO₄", "Core-level shifts of the host's atoms around a guest on a site of Hf in hafnon, HfSiO₄"], "method": "Every value is calculated by DFT, and not measured, in the plane-wave PAW program VASP 6.6.1. The cell has 180 sites, on a lattice from r²SCAN in our DFT code, with one mean-value k-point, a cutoff of 410 eV, a finer grid for the density than usual and the PAW files Ge_d_GW, Hf_sv_GW, O and Si_GW. The start is the lowest state of this charge in an earlier search of many sites, shapes and spins, in r²SCAN and HSE06. Its relaxation is in the meta-GGA r²SCAN, as a closed shell. That state's bonds, charges and core levels are used to choose at most three atoms, within 5.5 Å of the defect. On that structure, r²SCAN, the screened hybrid HSE06 and the GGA PBEsol give each one's binding energy as the difference of two total energies (ΔSCF), without and with a whole core hole. Its electron leaves the cell, the valence electrons relax, and the atoms and the other core electrons are held. The hole has no spin, and there is no spin–orbit coupling. Such an energy holds a constant of the PAW file, so only its shift is given, from a reference in the same supercell. Our own code aligns each cell with the perfect one by its far atoms' core levels, and takes out the potential of a charged defect's images, as Kumagai and Oba's point charges (Phys. Rev. B 89, 195205) in the crystal's calculated static permittivity. Bader charges are from critic2, with the smooth valence density summed in the whole density's basins, so they can differ from all-electron ones. The warm-ups start from neutral atoms' density, which in a charged cell draws a harmless warning from VASP's mixer (BRMIX).", "definitions": "A positive shift is to a higher binding energy. It's that between two peaks of one sample, with one Fermi level, in the limit of few defects. A defect that moves the Fermi level also moves all the peaks together, which isn't counted. A charged defect's own potential is counted, with no screening by free carriers or by a nearby defect of the other sign. The initial-state part is from the Kohn–Sham core level in the ground state, and the screening part is the rest, which is negative where the electrons screen the hole better than at the reference. The final state is the one that an SCF with a closed shell reached, and there are no satellites, widths or intensities. Few atoms lie beside a dilute defect, so a shift doesn't show that its peak could be seen. A small v is a vacancy.", "lab_check": "This method missed its lab check, whose mark was a mean miss of 25%. On 36 shifts of a host's atom with one or two known bonds changed, r²SCAN's mean miss was 0.63 eV, or 56% of the measured shifts' mean size (59% in HSE06 and 52% in PBEsol). Of the 34 that were measured at 0.3 eV or more, it gave 33 the right sign and 1 almost no shift, but it gave the smaller shift of Si–H in silicon the wrong sign. All are lines of O, C, Si, Ge or As, so no metal's line was checked, and none was measured at a lone defect in a bulk crystal. They are of the same bond at a surface, at an interface or in a film, where its strain, screening and charge differ. Our shift was too large in 13 of the 14 where our defect was charged (mostly O–H), and too small in 15 of the 22 where it was neutral. On 6 shifts between two forms of a guest, mostly in heavily doped or implanted samples, r²SCAN's mean miss was 2.55 eV (89%), with every sign right. Most of that miss is from two shifts in SiO₂ between forms of opposite charge, which it made about 2.5 times too large.", "known_error": "In our tests in r²SCAN, a cell about twice as large moved 35 shifts at 16 charged defects by a mean 0.02 eV (1.5% of their mean size) and at most 0.08, and 12 shifts at 6 neutral ones by a mean 0.04 eV (6%) and at most 0.15, at a deep defect in silicon. A cutoff of 600 eV with harder PAW files for the light elements moved 20 shifts by a mean 0.01 eV (0.7%). Like atoms' core levels in the perfect cells differ by up to 0.04 eV, and mostly by under 0.01, so a shift of under 0.1 eV means little. Searching 47 defects again, with three times the random moves, found a state that was over 0.1 eV lower at 5 of their 154 stable charges (3%), all in oxides.", "notes": ["In our tests on a few gas molecules, the frozen core of this PAW file for Si made Si 2p shifts about 10% larger than all-electron ΔSCF's in PySCF with bonds to F or Cl, and about 20% with bonds to O."], "lines": [{"line": "Ge 2p", "atom": "Ge1", "which": "the defect's own Ge", "neighbours_in_r²SCAN": "8 O at 2.23 to 2.46 Å", "Bader_charge_in_r²SCAN_e": 1.5, "against": "the line of Ge_Hf(0) in the same crystal", "shift_eV": {"r²SCAN": -3.27, "HSE06": -3.33, "PBEsol": -3.0}, "agreement_between_methods": "The three methods agree on the sign. They span 0.33 eV, or 10% of their mean size.", "parts_in_r²SCAN_eV": {"initial_state": -3.54, "screening": 0.27}, "alignment_and_images_included_in_r²SCAN_eV": -0.54, "reference_sites_in_r²SCAN": [{"neighbours": "6 O at 1.92 to 2.04 Å", "Bader_charge_e": 2.54}]}, {"line": "O 1s", "atom": "O5", "which": "the O whose bonds the defect changes most, or one of several such, which is on or near a site of its own, 2.2 Å from the nearest part of the defect", "neighbours_in_r²SCAN": "1 Si at 1.60 Å and 1 Hf at 2.12 Å", "Bader_charge_in_r²SCAN_e": -1.49, "against": "the line of O in the perfect crystal", "shift_eV": {"r²SCAN": -1.35, "HSE06": -1.37, "PBEsol": -1.29}, "agreement_between_methods": "The three methods agree on the sign. They span 0.08 eV, or 6% of their mean size.", "parts_in_r²SCAN_eV": {"initial_state": -1.2, "screening": -0.15}, "alignment_and_images_included_in_r²SCAN_eV": -0.59, "reference_sites_in_r²SCAN": [{"neighbours": "1 Si at 1.62 Å and 2 Hf at 2.12 to 2.26 Å", "Bader_charge_e": -1.49}]}, {"line": "Si 2p", "atom": "Si11", "which": "of the Si at and around the defect, the one with the largest initial-state shift, which is on or near a site of its own, 3.0 Å from the nearest part of the defect", "neighbours_in_r²SCAN": "4 O at 1.60 to 1.64 Å", "Bader_charge_in_r²SCAN_e": 3.22, "against": "the line of Si in the perfect crystal", "shift_eV": {"r²SCAN": -0.92, "HSE06": -0.94, "PBEsol": -0.89}, "agreement_between_methods": "The three methods agree on the sign. They span 0.05 eV, or 5% of their mean size.", "parts_in_r²SCAN_eV": {"initial_state": -0.89, "screening": -0.03}, "alignment_and_images_included_in_r²SCAN_eV": -0.58, "reference_sites_in_r²SCAN": [{"neighbours": "4 O at 1.62 Å", "Bader_charge_e": 3.21}]}], "structure_in_r²SCAN": {"shape": "One Ge lies on an 8-fold site of Hf, with 8 O at 2.23 to 2.46 Å.", "largest_force_eV_per_Å": 0.02, "nearest_and_most_shifted_atoms": {"columns": "atom, x, y and z (Å from the defect's middle), Bader charge (e), and initial-state shift (eV; Ge 2p, Hf 4f, O 1s and Si 2p) from its own site in the perfect crystal, or for one of the defect's own atoms from its reference", "rows": ["Ge1 0.000 0.000 0.000 +1.50 -3.54", "O2 -2.201 -0.003 0.367 -1.49 -1.20", "O3 0.004 -2.202 -0.365 -1.49 -1.20", "O4 -0.004 2.204 -0.365 -1.49 -1.20", "O5 2.204 0.003 0.367 -1.49 -1.20", "O6 -1.302 0.001 -2.079 -1.49 -1.14", "O7 1.304 0.000 -2.080 -1.49 -1.14", "O8 0.000 -1.302 2.082 -1.49 -1.14", "O9 0.002 1.304 2.083 -1.49 -1.14", "Si10 0.001 0.001 -3.010 +3.22 -0.89", "Si11 0.001 0.001 3.012 +3.22 -0.89", "Hf12 -3.250 0.000 -1.479 +2.73 -0.74", "Hf13 0.001 -3.250 1.481 +2.73 -0.74", "Hf14 3.252 0.001 -1.479 +2.73 -0.74", "Hf15 0.001 3.252 1.481 +2.73 -0.74", "Si16 -3.339 -0.001 1.492 +3.21 -0.76"]}, "references": {"Ge_Hf(0)": "One Ge lies on an 8-fold site of Hf, with 6 O at 1.92 to 2.04 Å."}, "primitive_cell_Å": ["3.2906 3.2906 2.9854", "-3.2906 -3.2906 2.9854", "3.2906 -3.2906 -2.9854"], "supercell_matrix": [[3, 1, 1], [-1, 0, 2], [-2, -3, -2]], "nearest_image_Å": 13.7}, "run_times": ["r²SCAN relaxation in VASP, with core levels and a triplet's single point, 2 runs (180 atoms): 2,182 to 3,834 s each on 16 vCPUs (AMD EPYC).", "r²SCAN relaxation of the perfect cell in VASP, with core levels (180 atoms): 762 s on 16 vCPUs (AMD EPYC).", "r²SCAN single point in VASP, and its Bader charges in critic2, 3 runs (180 atoms): 404 to 694 s each on 16 vCPUs (AMD EPYC, Intel Xeon).", "r²SCAN single points without a core hole and with each, in VASP, from a semilocal warm-up, 4 runs (180 atoms): 661 to 1,009 s each on 16 vCPUs (AMD EPYC, Intel Xeon).", "HSE06 single point without a core hole, in VASP, from a semilocal warm-up, 3 runs (180 atoms): 2,244 to 3,407 s each on 16 vCPUs (AMD EPYC, Intel Xeon).", "HSE06 single point with a core hole, in VASP, from a semilocal warm-up, 6 runs (180 atoms): 1,621 to 3,309 s each on 16 vCPUs (AMD EPYC, Intel Xeon).", "PBEsol single points without a core hole and with each, in VASP, from a semilocal warm-up, 4 runs (180 atoms): 235 to 910 s each on 16 vCPUs (AMD EPYC, Intel Xeon).", "PBEsol single point without a core hole, in VASP, from a semilocal warm-up (180 atoms): 253 s on 16 vCPUs (AMD EPYC)."]}